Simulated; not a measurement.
{"formula": "Y5Zn", "space_group": "C2/m", "property": "altermagnetism and spin splitting", "method": {"name": "r²SCAN", "program": "dft", "known_error": "Its classing of a given order agreed with a second analysis for all 137 antiferromagnets in our tests, so it is as sure as the calculated order and structure."}, "notes": ["The remaining notes are on the crystal's structure and ground state.", "r²SCAN can give a metal moments that are too large, or that the real one lacks, and can choose the wrong order."], "values": {"is_altermagnet": false, "largest_spin_moment_within_a_sphere_μB": 0.3}, "structure": {"cell": {"a": 12.411, "b": 3.67, "c": 8.606, "beta": 113.31}, "sites": [["Y", "2a", 0, 0, 0], ["Y", "4i", 0.3315, 0, 0.2075], ["Y", "4i", 0.3635, 0, 0.6334], ["Zn", "2c", 0, 0, 0.5]], "relaxed_in": "r²SCAN", "starting_structure": "a calculated one from the Alexandria database"}, "ground_state": {"method": "r²SCAN", "program": "dft", "energy_above_hull_meV_per_atom": 53, "magnetic_order": "antiferromagnetic"}, "notes_on_the_results": {"notes": ["In the calculated order, spins are parallel out to 3.67 Å, and opposed in all of the Y1–Y1 pairs at 6.47 Å and in none at 7.34 Å. An element's sites are numbered as they come in the structure. The real crystal's pattern can be another.", "It isn't an altermagnet, since a translation takes one spin's atoms to the other's, which makes the two spins' bands the same at every k-point. None of the orders that were searched is one."]}}